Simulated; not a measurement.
{"formula": "MgSn2Se4", "space_group": "C2/m", "property": "electric field gradients and quadrupole couplings", "method": {"name": "r²SCAN+rVV10", "program": "dft", "known_error": "In our tests on 74 crystals, 83 quadrupole couplings of various elements lay typically 10% from the measured ones, and within 25% four times in five, though small ones can be far off."}, "notes": ["The gradients are for atoms at rest. Vzz is the tensor's principal value of largest size. A coupling is the size of eQVzz/h, for the isotope's tabulated quadrupole moment Q (Stone, IAEA, INDC(NDS)-0833, 2021). A site's number counts its element's sites in the structure's order.", "Spin–orbit coupling is left out, which can move the gradients at and beside Sn. In our tests it moved some heavy elements' by next to nothing, and Bi's in Bi₂Se₃ by over half."], "caution": "Some of these results are doubtful; see the notes after them.", "structure": {"cell": {"a": 13.996, "b": 4.118, "c": 6.479, "beta": 110.24}, "sites": [["Mg", "2a", 0, 0, 0], ["Sn", "4i", 0.2874, 0, 0.3071], ["Se", "4i", 0.0764, 0, 0.4546], ["Se", "4i", 0.3686, 0, 0.9937]], "relaxed_in": "r²SCAN+rVV10", "starting_structure": "a calculated one from the Alexandria database"}, "values": {"sites": {"Mg": {"Vzz_1e21_V_per_m2": -0.36, "asymmetry": 0.88, "Vzz_axis": "along b", "isotope": "25Mg", "quadrupole_coupling_size_MHz": 1.72, "highest_NQR_line_MHz": 0.463}, "Sn": {"Vzz_1e21_V_per_m2": -18.2, "asymmetry": 0.03}, "Se1": {"Vzz_1e21_V_per_m2": 45.9, "asymmetry": 0.01}, "Se2": {"Vzz_1e21_V_per_m2": 14.0, "asymmetry": 0.03}}}, "ground_state": {"method": "r²SCAN+rVV10", "program": "dft", "energy_above_hull_meV_per_atom": 95, "magnetic_order": "none"}, "notes_on_the_results": {"notes": ["Where the asymmetry is near 1, Vzz's sign and axis say little.", "The remaining notes are on the crystal's structure and ground state.", "In r²SCAN+rVV10, a gap as narrow as this crystal's is often half the real one, or less."]}, "run_times": {"this_property": ["r²SCAN+rVV10 single point with electric field gradients (7 atoms, 243 k-points): 18 s on 4 vCPUs (AMD EPYC)."]}}